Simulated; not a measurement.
{"material": "amorphous Ge₁₄Te₃₆S₂₅Se₂₅", "nominal_atomic_percent": {"Ge": 14.0, "S": 25.0, "Se": 25.0, "Te": 36.0}, "how_its_cells_were_made": "A learned potential (a NEP) cooled 6 melts of about 100 atoms (starting temperature 1200 K) at 0.7 K/ps, under 0.3 GPa, and another, PET-MAD, annealed them. VASP, in r²SCAN+rVV10 without spin, then relaxed each glass's atoms and volume at 0 K. The melts were cooled under a load, which was chosen to bring six trial glasses near their measured densities. So fast a quench leaves more disorder than a real glass has, and the composition may really crystallise or unmix.", "cell": "Number 4 of 6. One cell's values scatter about the glass's.", "atoms_in_the_cell": {"Ge": 14, "S": 25, "Se": 25, "Te": 36}, "structure": {"method": "A learned potential's quench, last relaxed in r²SCAN+rVV10 by our DFT code.", "cubic_cell_side_angstrom": 14.633, "positions_angstrom": {"Ge": [[4.67, 5.76, 7.14], [2.44, 13.42, 6.99], [1.85, 0.49, 1.21], [6.43, 2.4, 1.71], [7.97, 11.1, 9.36], [8.72, 9.03, 6.63], [1.04, 12.4, 2.18], [1.55, 11.92, 9.3], [6.89, 13.08, 11.99], [7.17, 1.0, 13.87], [2.87, 3.21, 0.96], [3.29, 9.95, 11.54], [4.08, 8.01, 13.63], [14.52, 9.85, 3.53]], "S": [[5.2, 3.98, 5.88], [3.28, 12.13, 12.06], [1.09, 2.42, 2.08], [6.44, 11.85, 13.81], [5.95, 0.46, 12.08], [6.41, 0.23, 1.2], [8.02, 7.46, 1.58], [6.22, 12.35, 10.0], [2.0, 0.46, 5.59], [0.71, 11.99, 7.24], [6.26, 6.23, 8.71], [3.21, 1.4, 14.32], [7.01, 3.19, 14.31], [2.78, 13.82, 9.16], [0.4, 8.63, 5.27], [9.3, 0.51, 13.45], [0.35, 13.67, 0.43], [2.72, 9.98, 9.4], [10.45, 9.63, 7.92], [2.81, 13.7, 2.66], [8.03, 2.49, 3.26], [2.06, 8.8, 13.03], [5.21, 8.85, 11.87], [8.82, 9.93, 4.57], [4.11, 5.75, 13.48]], "Se": [[11.83, 3.78, 11.69], [14.62, 12.1, 11.07], [8.05, 4.57, 4.01], [4.72, 7.81, 5.9], [2.16, 5.17, 14.42], [13.62, 7.09, 12.6], [9.25, 13.22, 12.23], [9.03, 10.25, 11.24], [12.64, 8.73, 2.51], [4.43, 12.17, 6.61], [5.69, 11.69, 3.06], [4.53, 3.43, 2.66], [14.04, 12.17, 3.86], [4.98, 8.77, 1.05], [9.61, 12.36, 8.03], [1.49, 10.11, 1.77], [12.43, 1.65, 3.08], [10.81, 13.03, 4.8], [14.36, 2.95, 7.49], [6.81, 9.69, 7.86], [10.39, 4.91, 9.83], [2.38, 5.6, 7.86], [4.94, 6.67, 2.18], [12.08, 9.5, 13.11], [9.06, 6.69, 6.39]], "Te": [[10.92, 7.36, 4.67], [13.56, 9.02, 10.29], [9.58, 5.77, 2.3], [12.26, 0.01, 6.09], [7.6, 12.05, 4.63], [13.67, 2.18, 13.33], [12.64, 9.06, 6.52], [6.91, 3.16, 7.49], [12.07, 0.27, 9.87], [11.71, 3.73, 4.45], [13.22, 6.97, 8.48], [8.4, 6.82, 12.82], [3.09, 3.05, 10.96], [3.22, 7.02, 3.99], [14.0, 5.03, 11.06], [9.7, 11.5, 1.44], [9.79, 8.4, 0.08], [14.21, 6.7, 2.15], [9.59, 7.7, 10.53], [12.5, 14.43, 12.57], [4.11, 12.3, 14.28], [6.48, 0.44, 7.11], [8.47, 3.31, 10.4], [10.36, 1.92, 6.69], [12.14, 11.4, 0.08], [13.99, 4.68, 5.6], [10.62, 13.97, 2.34], [3.75, 10.85, 4.58], [2.67, 5.71, 10.39], [0.61, 1.91, 10.72], [12.96, 5.51, 0.08], [6.36, 5.02, 10.82], [8.89, 0.18, 8.64], [11.51, 2.5, 0.83], [12.44, 12.03, 9.71], [2.17, 2.49, 6.9]]}}, "density": {"method": "The volume that VASP's r²SCAN+rVV10 gave after the learned potential's quench.", "known_error": "It was about 4% under the measured density in 32 chalcogenide glasses and films.", "g_per_cm3": 4.44}, "thermal_conductivity": {"method": "Calculated by the harmonic theory of Allen and Feldman, in r²SCAN+rVV10 without spin, by our plane-wave PAW DFT code. That relaxed the cell's atoms again at its volume, to 0.003 eV/Å, and found its force constants by perturbation theory, at 300 eV and Γ. They were interpolated to 4×4×4 wavevectors. The long-ranged forces of the Born charges are left out in this cell, where the filled and empty levels at that k-point, which may be a defect's, lie within 0.5 eV, and the levels there are smeared by 0.05 eV. A mode's diffusivity sums its couplings to the others by the heat flux, and we gave that sum's delta function a Gaussian's standard deviation of 0.36 meV, which is four spacings of the lower half of the modes. The modes have Bose–Einstein statistics, and the structure is frozen at every temperature. Anharmonicity, the long free paths of sound waves, any electrons' heat and a film's interfaces are left out.", "known_error": "It usually reads low, and it failed its check on changes. For about 35 chalcogenide glasses and films at room temperature, it gave a median of about 0.75 of the measured value, and 0.6 to 1.15 for eight in ten. Most bulk selenides read about 0.7, as did Ge₂Sb₂Te₅, the best-measured film, while one laboratory's films and two Te-rich glasses mostly read high. It followed the changes among bulk Ge–Ga–Se glasses, but among like tellurides it did worse than assuming none. Other temperatures are unchecked, and many such glasses soften or crystallise below 600 K.", "cautions": ["Some of these results are doubtful; see the notes after them."], "at_300_k_w_per_m_k": 0.143, "along_x_y_and_z_at_300_k_w_per_m_k": [0.124, 0.156, 0.148], "by_temperature_w_per_m_k": {"100 K": 0.133, "150 K": 0.139, "200 K": 0.141, "250 K": 0.142, "300 K": 0.143, "400 K": 0.144, "500 K": 0.144, "600 K": 0.144}, "notes_on_the_results": {"cautions": ["In this cell, some interpolated modes away from Γ are imaginary, and are left out."]}}, "run_times": ["r²SCAN+rVV10 relaxation, perturbation theory and Allen–Feldman sums in our DFT code (100 atoms): 1,054 s on 16 vCPUs (AMD EPYC)."]}